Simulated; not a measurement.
{"molecule": "CoH(CO)2", "what": "How dicarbonylhydridocobalt ionises, takes up an electron and breaks into ions, in the gas", "formula": "C2HCoO2", "ligands": {"CO": "carbonyl"}, "about": "Each species is calculated as one molecule in vacuum, in its lowest form found. Molecules are chosen to fill series, and some have never been made.", "series": ["The ions of MH(CO)2, in the gas", "The ions of Co(CO)2X, in the gas", "The ions of CoH(CO)ₙ, in the gas", "Ions by the loss of H from MH(CO)2, in the gas", "Ions by the loss of X from Co(CO)2X, in the gas", "Ions by the loss of H from CoH(CO)ₙ, in the gas", "Ions by the loss of CO from MH(CO)2, in the gas", "Ions by the loss of CO from Co(CO)2X, in the gas", "Ions by the loss of CO from CoH(CO)ₙ, in the gas"], "method": {"program": "PySCF 2.15.1, with density fitting. Our own code converges most of its orbitals, by direct minimisation, moves the atoms, and does some of its sums in a faster order.", "structures": "Relaxed in ωB97X-D3(BJ) and def2-TZVP (def2-SVP on C and H past 12 atoms), with core potentials beyond Kr, and with diffuse s and p functions for an anion. Differences of its forces gave the harmonic vibrations. Hirshfeld's charges and spins rest on spherical, spin-restricted Hartree–Fock atoms in their ground configurations, with fractional fillings.", "search": "A neutral's shapes, conformers and spins were searched with the learned potential OrbMol-v2, and then with DFT. Each ion was relaxed in its likely spins, first in def2-SVP, from the neutral's structure, from forms that the potential proposed and, with up to 8 atoms, from stretched and bent ones. It's the lowest form that any start reached, even if its bonds changed. Other isomers weren't searched for, and may lie lower.", "energies": "Differences of single points on those structures, with all electrons and scalar relativity (X2C), in x2c-TZVPPall with diffuse s, p and d functions (on H, x2c-TZVPall with a diffuse s). Each electronic state is the lowest found in ωB97X-D3(BJ), and the other methods start from it. Open shells are unrestricted, and so is a singlet where that was found to lower it. The main method is ωB97M-V, whose VV10 term is added after convergence, and B2GP-PLYP is a double hybrid. Each species has the spin that is lowest in ωB97M-V, unless all three other functionals put another lower. PBE0, and r²SCAN more so, tend to spread a hole or an extra electron too widely, which makes such ions too stable. An anion counts only if it holds its electron, in ωB97M-V and at its own structure, since the energy of one that doesn't depends on the basis.", "CCSD(T)": "On BHandHLYP's determinant of the same state, in x2c-QZVPPall with diffuse s to f functions (on H, x2c-TZVPPall with diffuse s and p). The empty orbitals are cut to the natural ones with fillings over about 10⁻⁴, and MP2 adds the rest. The valence is correlated, with the outer core of groups 1 to 12 and the filled d shell of groups 13 and 14. It isn't extrapolated to a complete basis.", "shared_terms": "Every method's value includes the same spin–orbit shift, from two-component X2C with Boettger's screening, in a split-valence basis, with 30% exact and 70% non-collinear Slater exchange, whose spin part is scaled where a transition metal's spin would otherwise change. In tests that scaling itself lowered a state by up to 0.14 eV (2% of an ionisation energy), and which states had it isn't recorded. The shift can also miss much of a degenerate level's lowering, which matters most in small radicals of heavy metals. Adiabatic values and thresholds are for 0 K, with the same unscaled zero-point energies. Vertical ones have none. An affinity is positive where the anion lies below the neutral.", "neutrals_whose_search_was_refined_in_PBE0-D3(BJ)_in_dft": ["CoH(CO)2", "Co(CO)2", "CO"]}, "checks_against_measurements": ["On 24 measured vertical ionisation energies of transition metals' compounds (d⁰ and d¹⁰ halides and oxides, metallocenes and two carbonyls), ωB97M-V is off by a mean of 0.22 eV (2.3%), which passes the limit of 5% that was set beforehand, as do its trends. It had no case like this one, so this counts as unchecked.", "On 23 measured adiabatic ionisation energies of transition metals' compounds (small oxides, carbonyls, Cp compounds and three monofluorides), ωB97M-V is off by a mean of 0.22 eV (2.9%), which passes the limit of 5% that was set beforehand, as do its trends. It had no case like this one, so this counts as unchecked.", "On 36 measured adiabatic electron affinities of transition metals' compounds (mostly oxides and carbonyls, with only two halides), ωB97M-V is off by a mean of 0.20 eV (9.8%), which passes the limit of 12% that was set beforehand, as do its trends. It had no case like this one, so this counts as unchecked.", "On 14 measured vertical detachment energies (two thirds of them of metal halides' closed-shell anions), ωB97M-V is off by a mean of 0.13 eV (2.7%), but that is too few to judge. It gave no value for 1 more. Its mean signed error is -2.0%, and its largest is 0.22 eV. Its differences between related molecules are 17% off, and 5 of the 5 that are clearly not zero have the right sign. The other methods' mean errors are PBE0-D3(BJ) 11.1% on 14, r²SCAN-D4 15.0% on 14, B2GP-PLYP-D3(BJ) 5.4% on 14, CCSD(T) 1.2% on 14.", "On 16 measured thresholds of dissociative ionisation (of halomethanes, three hydrides and three carbonyls), ωB97M-V is off by a mean of 0.25 eV (2.1%), which passes the limit of 3% that was set beforehand, as do its trends. It had no case like this one, so this counts as unchecked.", "Vertical affinities and the other thresholds have no check of their own."], "check_of_the_search": "120 of these molecules, of up to 25 atoms, were drawn at random and calculated again from other starts, with twice the search. Of 63 main-group ones, 59 kept their ionisation energies and adiabatic affinity within 0.05 eV (about 0.5% of an ionisation energy), and in 1 a value changed by over 0.2 eV or only one search found the ion. Of 57 with a transition metal, 54 kept their ionisation energies and adiabatic affinity within 0.05 eV (about 0.5% of an ionisation energy), and in none a value changed by over 0.2 eV or only one search found the ion.", "check_in_a_second_code": "Psi4 1.11 repeated ωB97M-V's single points for 56 small molecules drawn at random, from its own first guess and with no search for the electronic state. Of 99 adiabatic ionisation energies and affinities, 88 agree within 0.02 eV (about 0.2% of an ionisation energy, or 1% of an affinity), and 9 differ by over 0.1 eV. In 8 of those Psi4's total energies are the higher, as they would be if it stopped in a higher state. The median difference is 0.3 meV. ", "doubts": ["Some of these results are doubtful; see the notes after them."], "ionisation": {"vertical_ionisation_energy": {"eV": {"ωB97M-V": 8.44, "PBE0-D3(BJ)": 8.6, "r²SCAN-D4": 8.76, "B2GP-PLYP-D3(BJ)": 8.64, "CCSD(T)": 8.57}, "agreement": "They agree on its sign, and span 0.32 eV (4% of ωB97M-V's).", "of_which_eV": {"spin–orbit": 0.0}}, "adiabatic_ionisation_energy": {"eV": {"ωB97M-V": 7.42, "PBE0-D3(BJ)": 7.61, "r²SCAN-D4": 7.79, "B2GP-PLYP-D3(BJ)": 7.65, "CCSD(T)": 7.39}, "agreement": "They agree on its sign, and span 0.40 eV (5% of ωB97M-V's).", "of_which_eV": {"zero-point": 0.06, "spin–orbit": 0.0}}, "the_ion's_relaxation_from_the_neutral's_structure_in_ωB97M-V_eV": -1.08, "the_orbital_that_is_emptied_in_ωB97M-V": {"percent_on": {"H 1s": 32, "Co 3d": 28, "Co 4s": 15, "C 2p": 9, "C 2s": 7, "O 2p": 4, "beyond the free atoms' filled and partly filled shells": 4}, "rms_radius_Å": 1.6, "without_that_electron_it_is_a": "doublet"}}, "attachment": {"vertical_electron_affinity": {"eV": {"ωB97M-V": 0.78, "PBE0-D3(BJ)": 0.92, "r²SCAN-D4": 1.21, "B2GP-PLYP-D3(BJ)": 0.71, "CCSD(T)": 1.03}, "agreement": "They agree on its sign, and span 0.50 eV (64% of ωB97M-V's).", "of_which_eV": {"spin–orbit": 0.0}}, "adiabatic_electron_affinity": {"eV": {"ωB97M-V": 1.17, "PBE0-D3(BJ)": 1.34, "r²SCAN-D4": 1.73, "B2GP-PLYP-D3(BJ)": 0.46, "CCSD(T)": 1.49}, "agreement": "They agree on its sign, and span 1.27 eV (109% of ωB97M-V's).", "of_which_eV": {"zero-point": 0.02, "spin–orbit": 0.0}}, "anion's_vertical_detachment_energy": {"eV": {"ωB97M-V": 1.96, "PBE0-D3(BJ)": 2.08, "r²SCAN-D4": 2.39, "B2GP-PLYP-D3(BJ)": 1.18, "CCSD(T)": 2.24}, "agreement": "They agree on its sign, and span 1.21 eV (62% of ωB97M-V's).", "of_which_eV": {"spin–orbit": 0.0}}, "the_ion's_relaxation_from_the_neutral's_structure_in_ωB97M-V_eV": -0.36, "the_extra_electron's_orbital_in_the_relaxed_anion_in_ωB97M-V": {"percent_on": {"Co 3d": 68, "C 2p": 15, "O 2p": 9, "C 2s": 4, "beyond the free atoms' filled and partly filled shells": 4}, "rms_radius_Å": 1.4, "without_that_electron_it_is_a": "triplet"}}, "breaking": {"a_threshold_is": "The least energy that an electron has to bring, for two parts at rest in their lowest forms. An ion can appear later than that, since no barrier or rate of breaking is calculated, and attachment happens only at the molecule's resonances, which aren't calculated either. A negative threshold means that the step gives out energy. To break a bond into neutrals or an ion pair, an electron usually has to excite the molecule first, which can take several eV more than the energy given. Only the breaks that are listed were calculated, and another, such as one within a ligand or the loss of H2 or HX, may need less.", "breaks": [{"parts": [{"species": "Co(CO)2", "name": "dicarbonylcobalt", "spins": {"Co(CO)2": "doublet", "Co(CO)2⁺": "triplet", "Co(CO)2⁻": "singlet"}, "in_ωB97M-V_eV": {"adiabatic ionisation energy": 6.65, "adiabatic electron affinity": 0.69}}, {"species": "H", "name": "hydrogen atom", "spins": {"H": "doublet", "H⁺": "singlet", "H⁻": "singlet"}, "in_ωB97M-V_eV": {"adiabatic ionisation energy": 13.45, "adiabatic electron affinity": 0.76}}], "thresholds": [{"bond dissociation energy at 0 K": "CoH(CO)2 → Co(CO)2 + H", "eV": {"ωB97M-V": 2.24, "PBE0-D3(BJ)": 2.16, "r²SCAN-D4": 2.19, "B2GP-PLYP-D3(BJ)": 1.24, "CCSD(T)": 1.99}, "agreement": "They agree on its sign, and span 1.00 eV (45% of ωB97M-V's).", "of_which_eV": {"zero-point": -0.15, "spin–orbit": -0.01}}, {"dissociative ionisation": "e⁻ + CoH(CO)2 → Co(CO)2⁺ + H + 2 e⁻", "eV": {"ωB97M-V": 8.9, "PBE0-D3(BJ)": 9.01, "r²SCAN-D4": 9.53, "B2GP-PLYP-D3(BJ)": 8.99, "CCSD(T)": 9.14}, "agreement": "They agree on its sign, and span 0.63 eV (7% of ωB97M-V's).", "of_which_eV": {"zero-point": -0.14, "spin–orbit": -0.01}, "dissociation_energy_of_CoH(CO)2⁺_into_these_in_ωB97M-V_eV": 1.47}, {"dissociative ionisation": "e⁻ + CoH(CO)2 → Co(CO)2 + H⁺ + 2 e⁻", "eV": {"ωB97M-V": 15.7, "PBE0-D3(BJ)": 15.79, "r²SCAN-D4": 15.8, "B2GP-PLYP-D3(BJ)": 14.82, "CCSD(T)": 15.59}, "agreement": "They agree on its sign, and span 0.98 eV (6% of ωB97M-V's).", "of_which_eV": {"zero-point": -0.15, "spin–orbit": -0.01}, "dissociation_energy_of_CoH(CO)2⁺_into_these_in_ωB97M-V_eV": 8.27}, {"dissociative attachment": "e⁻ + CoH(CO)2 → Co(CO)2⁻ + H", "eV": {"ωB97M-V": 1.55, "PBE0-D3(BJ)": 1.28, "r²SCAN-D4": 1.16, "B2GP-PLYP-D3(BJ)": 1.7, "CCSD(T)": 1.36}, "agreement": "They agree on its sign, and span 0.54 eV (35% of ωB97M-V's).", "of_which_eV": {"zero-point": -0.16, "spin–orbit": -0.01}, "dissociation_energy_of_CoH(CO)2⁻_into_these_in_ωB97M-V_eV": 2.72}, {"dissociative attachment": "e⁻ + CoH(CO)2 → Co(CO)2 + H⁻", "eV": {"ωB97M-V": 1.48, "PBE0-D3(BJ)": 1.57, "r²SCAN-D4": 1.51, "B2GP-PLYP-D3(BJ)": 0.74, "CCSD(T)": 1.27}, "agreement": "They agree on its sign, and span 0.83 eV (56% of ωB97M-V's).", "of_which_eV": {"zero-point": -0.15, "spin–orbit": -0.01}, "dissociation_energy_of_CoH(CO)2⁻_into_these_in_ωB97M-V_eV": 2.65}, {"ion pair": "e⁻ + CoH(CO)2 → Co(CO)2⁺ + H⁻ + e⁻", "eV": {"ωB97M-V": 8.13, "PBE0-D3(BJ)": 8.43, "r²SCAN-D4": 8.85, "B2GP-PLYP-D3(BJ)": 8.48, "CCSD(T)": 8.42}, "agreement": "They agree on its sign, and span 0.72 eV (9% of ωB97M-V's).", "of_which_eV": {"zero-point": -0.14, "spin–orbit": -0.01}}]}, {"parts": [{"species": "CoH(CO)", "name": "carbonylhydridocobalt", "spins": {"CoH(CO)": "triplet", "CoH(CO)⁺": "quartet", "CoH(CO)⁻": "doublet"}, "in_ωB97M-V_eV": {"adiabatic ionisation energy": 8.13, "adiabatic electron affinity": 1.0}}, {"species": "CO", "name": "carbon monoxide", "spins": {"CO": "singlet", "CO⁺": "doublet"}, "in_ωB97M-V_eV": {"adiabatic ionisation energy": 14.21}, "notes": ["No form of CO⁻ was found that holds its electron and lies less than 1 eV above CO, in ωB97X-D3(BJ) and without zero-point energy."]}], "thresholds": [{"bond dissociation energy at 0 K": "CoH(CO)2 → CoH(CO) + CO", "eV": {"ωB97M-V": 0.77, "PBE0-D3(BJ)": 0.99, "r²SCAN-D4": 1.27, "B2GP-PLYP-D3(BJ)": 0.88, "CCSD(T)": 0.97}, "agreement": "They agree on its sign, and span 0.50 eV (65% of ωB97M-V's).", "of_which_eV": {"zero-point": -0.05, "spin–orbit": -0.01}}, {"dissociative ionisation": "e⁻ + CoH(CO)2 → CoH(CO)⁺ + CO + 2 e⁻", "eV": {"ωB97M-V": 8.9, "PBE0-D3(BJ)": 9.25, "r²SCAN-D4": 9.97, "B2GP-PLYP-D3(BJ)": 9.54, "CCSD(T)": 9.24}, "agreement": "They agree on its sign, and span 1.07 eV (12% of ωB97M-V's).", "of_which_eV": {"zero-point": -0.09, "spin–orbit": 0.0}, "dissociation_energy_of_CoH(CO)2⁺_into_these_in_ωB97M-V_eV": 1.48}, {"dissociative ionisation": "e⁻ + CoH(CO)2 → CoH(CO) + CO⁺ + 2 e⁻", "eV": {"ωB97M-V": 14.99, "PBE0-D3(BJ)": 14.97, "r²SCAN-D4": 15.11, "B2GP-PLYP-D3(BJ)": 14.9, "CCSD(T)": 14.97}, "agreement": "They agree on its sign, and span 0.21 eV (1% of ωB97M-V's).", "of_which_eV": {"zero-point": -0.05, "spin–orbit": -0.01}, "dissociation_energy_of_CoH(CO)2⁺_into_these_in_ωB97M-V_eV": 7.56}, {"dissociative attachment": "e⁻ + CoH(CO)2 → CoH(CO)⁻ + CO", "eV": {"ωB97M-V": -0.22, "PBE0-D3(BJ)": -0.07, "r²SCAN-D4": -0.09, "B2GP-PLYP-D3(BJ)": 0.57, "CCSD(T)": -0.37}, "agreement": "They disagree on its sign, and span 0.94 eV (427% of ωB97M-V's).", "of_which_eV": {"zero-point": -0.07, "spin–orbit": -0.01}, "dissociation_energy_of_CoH(CO)2⁻_into_these_in_ωB97M-V_eV": 0.94}, {"ion pair": "e⁻ + CoH(CO)2 → CoH(CO)⁻ + CO⁺ + e⁻", "eV": {"ωB97M-V": 13.99, "PBE0-D3(BJ)": 13.91, "r²SCAN-D4": 13.74, "B2GP-PLYP-D3(BJ)": 14.59, "CCSD(T)": 13.63}, "agreement": "They agree on its sign, and span 0.96 eV (7% of ωB97M-V's).", "of_which_eV": {"zero-point": -0.07, "spin–orbit": -0.01}}]}], "notes": ["In ωB97M-V the lowest dissociative ionisation here is e⁻ + CoH(CO)2 → Co(CO)2⁺ + H + 2 e⁻, at 8.90 eV. It's the lowest in the other methods too.", "In ωB97M-V the lowest dissociative attachment here is e⁻ + CoH(CO)2 → CoH(CO)⁻ + CO, at -0.22 eV. It's the lowest in the other methods too."]}, "structures": [{"species": "CoH(CO)2", "spin": "triplet", "⟨S²⟩_in_ωB97M-V": 2.04, "spins_relaxed": ["singlet", "triplet"], "electronic_energies_of_other_low_spins_over_this_one_eV": {"singlet": {"ωB97M-V": 0.44, "PBE0-D3(BJ)": 0.41, "r²SCAN-D4": 0.23, "B2GP-PLYP-D3(BJ)": 0.43, "note": "This is a mixture of spins (⟨S²⟩ is 0.65 in ωB97M-V), so the pure singlet's gap may differ much."}}, "in_ωB97X-D3(BJ)": {"parts": [{"part": "Co", "count": 1, "Hirshfeld_charge_e": 0.11, "Hirshfeld_spin": 1.99}, {"part": "H", "count": 1, "distances_Å": {"Co–H": 1.586}, "Hirshfeld_charge_e": -0.19, "Hirshfeld_spin": 0.02}, {"part": "CO", "count": 1, "distances_Å": {"Co–C": 1.898}, "Hirshfeld_charge_e": 0.04, "Hirshfeld_spin": -0.01}, {"part": "CO", "count": 1, "distances_Å": {"Co–C": 1.88}, "Hirshfeld_charge_e": 0.04, "Hirshfeld_spin": 0.01}], "angles_degrees": {"C–Co–C": [103], "C–Co–H": [102, 154]}, "zero_point_energy_eV": 0.564, "harmonic_wavenumbers_cm⁻¹": "67 211 238 262 361 392 433 509 518 1735 2158 2210", "atoms_Å": "Co 0.000 0.000 0.000; H 0.640 -0.368 -1.404; C -0.034 1.897 -0.052; O 0.009 3.014 -0.223; C -0.740 -0.399 1.681; O -1.185 -0.633 2.695"}}, {"species": "CoH(CO)2⁺", "spin": "doublet", "⟨S²⟩_in_ωB97M-V": 0.78, "spins_relaxed": ["doublet", "quartet"], "starts_relaxed": {"by the learned potential": 36, "by DFT": 15}, "in_ωB97X-D3(BJ)": {"parts": [{"part": "Co", "count": 1, "Hirshfeld_charge_e": 0.45, "Hirshfeld_spin": 1.11}, {"part": "H", "count": 1, "distances_Å": {"Co–H": 1.439}, "Hirshfeld_charge_e": 0.03, "Hirshfeld_spin": -0.08}, {"part": "CO", "count": 2, "distances_Å": {"Co–C": 1.893}, "Hirshfeld_charge_e": 0.26, "Hirshfeld_spin": -0.02}], "angles_degrees": {"C–Co–C": [166], "C–Co–H": [83]}, "zero_point_energy_eV": 0.625, "harmonic_wavenumbers_cm⁻¹": "89 140 315 316 351 377 461 484 823 2082 2307 2337", "atoms_Å": "Co 0.000 0.000 0.000; H 0.328 -0.941 -1.038; C 0.581 1.268 -1.280; O 0.939 1.949 -2.090; C -0.478 -1.565 0.955; O -0.736 -2.533 1.447"}}, {"species": "CoH(CO)2⁻", "spin": "doublet", "⟨S²⟩_in_ωB97M-V": 0.85, "spins_relaxed": ["doublet", "quartet"], "starts_relaxed": {"by the learned potential": 36, "by DFT": 16}, "in_ωB97X-D3(BJ)": {"parts": [{"part": "Co", "count": 1, "Hirshfeld_charge_e": -0.18, "Hirshfeld_spin": 1.27}, {"part": "H", "count": 1, "distances_Å": {"Co–H": 1.627}, "Hirshfeld_charge_e": -0.25, "Hirshfeld_spin": 0.0}, {"part": "CO", "count": 2, "distances_Å": {"Co–C": 1.772}, "Hirshfeld_charge_e": -0.29, "Hirshfeld_spin": -0.14}], "angles_degrees": {"C–Co–C": [134], "C–Co–H": [113]}, "zero_point_energy_eV": 0.545, "harmonic_wavenumbers_cm⁻¹": "47 167 247 289 472 488 515 549 603 1474 1923 2017", "atoms_Å": "Co 0.000 0.000 0.000; H -0.425 0.456 1.503; C -1.298 0.211 -1.188; O -2.150 0.350 -1.968; C 1.664 -0.601 -0.101; O 2.756 -0.996 -0.167"}}], "notes_on_the_results": {"doubts": ["ωB97M-V is 0.36 eV from CCSD(T) for e⁻ + CoH(CO)2 → CoH(CO)⁻ + CO⁺ + e⁻, so the main value is unsure.", "CCSD(T) is unsure, since its triples move it by 0.82 eV for e⁻ + CoH(CO)2 → CoH(CO)⁺ + CO + 2 e⁻.", "The double hybrid lies 0.91 eV outside the other functionals' range for CoH(CO)2 → Co(CO)2 + H (and over 0.6 eV for the adiabatic electron affinity, the anion's vertical detachment energy and 4 more thresholds). Either side may be wrong, as where one determinant describes a species badly.", "In the reference determinant of B2GP-PLYP-D3(BJ), CoH(CO)2⁺ is a mixture of spins (⟨S²⟩ is 0.93, against 0.75 for a pure doublet), which makes B2GP-PLYP-D3(BJ) less sure.", "In the reference determinant of CCSD(T), CoH(CO)2⁻ is a mixture of spins (⟨S²⟩ is 1.30, against 0.75 for a pure doublet), which makes CCSD(T) and B2GP-PLYP-D3(BJ) less sure.", "In the reference determinant of B2GP-PLYP-D3(BJ), Co(CO)2 is a mixture of spins (⟨S²⟩ is 0.92, against 0.75 for a pure doublet), which makes B2GP-PLYP-D3(BJ) less sure.", "The methods disagree on the spin of Co(CO)2⁻: the triplet is lower in B2GP-PLYP-D3(BJ), by up to 0.11 eV. The relaxed Co(CO)2⁻ is taken as the singlet in every method.", "In ωB97M-V, Co(CO)2⁻ is a mixture of spins (⟨S²⟩ is 1.20, against 0.00 for a pure singlet), and no energy is corrected for that.", "The methods disagree on the spin of CoH(CO)⁺: the doublet is lower in r²SCAN-D4, by up to 0.13 eV. The relaxed CoH(CO)⁺ is taken as the quartet in every method.", "In ωB97M-V, CoH(CO)⁻ is a mixture of spins (⟨S²⟩ is 1.04, against 0.75 for a pure doublet), and no energy is corrected for that.", "In ωB97M-V, CoH(CO)2⁺ at the neutral's structure is a mixture of spins (⟨S²⟩ is 1.15, against 0.75 for a pure doublet), and no energy is corrected for that.", "In ωB97M-V, CoH(CO)2⁻ at the neutral's structure is a mixture of spins (⟨S²⟩ is 1.37, against 0.75 for a pure doublet), and no energy is corrected for that.", "In B2GP-PLYP-D3(BJ) the vertical affinity is above the adiabatic one, by up to 0.28 eV in electronic energy, which a method's own lowest structures and states couldn't give. These are single points on ωB97X-D3(BJ)'s, so at least one of the two values is poor there."]}, "run_times": ["ωB97X-D3(BJ) relaxations of a neutral species, with its vibrations, and its single points in four functionals and with spin–orbit coupling, and its ions at that structure, its Hartree–Fock orbitals and its dipole in small fields, in PySCF, 5 runs (1 to 6 atoms): 6 to 1,749 s each on 4 vCPUs (AMD EPYC).", "CCSD(T) in a quadruple-zeta basis, in PySCF, 12 runs (5 to 6 atoms): 399 to 1,303 s each on 16 vCPUs (AMD EPYC, Intel Xeon).", "search over the ions' shapes, conformers and spins, with the learned potential OrbMol-v2, 3 runs (4 to 6 atoms): 20 to 34 s each on 4 vCPUs (AMD EPYC).", "ωB97X-D3(BJ) relaxations of a cation, with its vibrations, and its single points in four functionals and with spin–orbit coupling, in PySCF, 5 runs (1 to 6 atoms): 4 to 1,562 s each on 4 vCPUs (AMD EPYC).", "ωB97X-D3(BJ) relaxations of an anion, with its vibrations, and its single points in four functionals and with spin–orbit coupling, in PySCF, 4 runs (1 to 6 atoms): 4 to 1,496 s each on 4 vCPUs (AMD EPYC).", "CCSD(T) in a quadruple-zeta basis, in PySCF, 5 runs (1 to 2 atoms): 4 to 11 s each on 4 vCPUs (AMD EPYC).", "search over shapes, conformers and spins, with the learned potential OrbMol-v2 (4 atoms): 22 s on 4 vCPUs (AMD EPYC).", "CCSD(T) in a quadruple-zeta basis, in PySCF, 6 runs (4 atoms): 133 to 363 s each on 8 vCPUs (AMD EPYC, Intel Xeon).", "ωB97X-D3(BJ) relaxations of an anion, in PySCF (2 atoms): 14 s on 4 vCPUs (AMD EPYC)."]}